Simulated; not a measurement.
{"formula": "Pr(SO4)(OH)", "space_group": "P2_1/c", "property": "lattice thermal conductivity", "of": {"temperature_K": 300}, "method": {"name": "the phonons' Boltzmann equation with three-phonon, four-phonon and isotope scattering, and wave-like tunnelling between branches, on forces from r²SCAN", "program": "Our DFT code, and phono3py 4.13, with our own scripts for the force constants, the four-phonon rates and the isotopes' scattering", "known_error": "In our test of r²SCAN near 300 K on 44 crystals that are bonded in three dimensions, it lay typically 13% above single crystals' measured values and 50% above polycrystals', and one in ten was off by a factor of 2. None of those was a metal or a magnet, or held hydrogen. Our first tests had four-phonon rates from the quartic constants alone. With this record's method, on r²SCAN's or r²SCAN+rVV10's forces from our DFT code, 68 crystals' conductivities near 300 K lay a median of 12% above their measured values, and missed them by a factor of 1.3 on average. Most of those have no molecular ion."}, "notes": ["The conductivity is a mean over directions, for the perfect lattice as it is at 0 K, whether or not that survives to this temperature.", "The force constants were fitted to the forces in 70 randomly displaced supercells, with Born charges found by perturbation theory in our DFT code with r²SCAN.", "The strongest bonds set the cubic forces' share, which says little of a loosely held atom.", "The carriers' medians are weighted by the heat that each mode carries, and that of the free path needn't be the product of the other two. These medians follow whichever modes still carry the heat, so more scattering can raise them.", "Branches are counted from the lowest at each wavevector.", "The phonons' mesh has 189 wavevectors, and a listed mode's share of the heat is that of all its equivalent wavevectors together. The modes nearest Γ also stand for the longer waves that the mesh misses, so their shares, and those of the lowest frequencies, depend on the mesh.", "Tunnelling between branches is in the conductivity, and is left out of the shares of the heat and of the medians.", "The 4f levels of Pr, which scatter phonons and hold heat in a real crystal, are left out.", "Hydrogen's zero-point motion is large, and its effect on the force constants is left out. In our test, r²SCAN gave LiH 1.5 times its measured conductivity, and NaH 3 times a pressed pellet's.", "Wavevectors q are in the reciprocal axes of the conventional cell.", "Our tests of these vibrations against measurement had no crystal with a partly filled 4f shell in the core.", "The remaining notes are on the crystal's structure and ground state.", "Pr is calculated as trivalent, with its 4f electrons held in the core, so their moment and levels are left out. Its PAW file is pslibrary's, regenerated with an added f projector that was set by agreement with VASP.", "Pr's filled 4f level can really lie above the anions' bands, and narrow the gap greatly.", "The gap in r²SCAN is usually too narrow, unless a real 4f level lies inside it."], "caution": "Some of these results are doubtful; see the notes after them.", "values": {"conductivity_W_per_m_K": 2.4, "conductivity_by_axis_W_per_m_K": {"a": 3.0, "b": 1.9, "c": 2.3}, "principal_conductivities_W_per_m_K": [1.9, 2.2, 3.0], "isotopically_pure_conductivity_W_per_m_K": 2.4, "conductivity_in_100_nm_grains_W_per_m_K": 1.9, "conductivity_by_axis_within_one_100_nm_grain_W_per_m_K": {"a": 2.4, "b": 1.6, "c": 1.9}, "frequency_below_which_heat_is_carried_in_100_nm_grains_cm-1": {"50%": 61, "90%": 179}, "percent_of_heat_by_the_lowest_three_branches_in_100_nm_grains": 48, "lattice_thermal_diffusivity_mm2_per_s": 1.1, "isochoric_heat_capacity_MJ_per_m3_K": 2.23, "heat_carriers": {"median_free_path_nm": 16, "median_speed_km_per_s": 2.8, "median_lifetime_ps": 5.2, "percent_of_heat_capacity_that_carries_half_the_heat": 0.85}, "frequency_below_which_heat_is_carried_cm-1": {"50%": 55, "90%": 165}, "percent_of_heat_by_frequency_cm-1": {"0 to 50": 36, "50 to 100": 41, "100 to 150": 10, "150 to 200": 6, "200 to 250": 1, "250 to 300": 0, "over 300": 5}, "percent_of_heat_by_branch": {"1": 22, "2": 17, "3": 14, "4": 12, "5": 10, "6": 2, "7 to 96": 24}, "modes_that_carry_the_most_heat": [{"branch": 4, "at": "q = (1/9, 0, 0)", "equivalent_wavevectors": 2, "frequency_cm-1": 51, "speed_km_per_s": 5.5, "lifetime_ps": 10, "percent_of_heat": 3.3}, {"branch": 1, "at": "q = (1/9, 1/3, 0)", "equivalent_wavevectors": 4, "frequency_cm-1": 31, "speed_km_per_s": 3.7, "lifetime_ps": 11, "percent_of_heat": 2.9}, {"branch": 4, "at": "q = (0, 1/3, 0)", "equivalent_wavevectors": 2, "frequency_cm-1": 52, "speed_km_per_s": 5.4, "lifetime_ps": 7.3, "percent_of_heat": 2.7}, {"branch": 5, "at": "q = (0, 1/3, 1/7)", "equivalent_wavevectors": 4, "frequency_cm-1": 61, "speed_km_per_s": 4.9, "lifetime_ps": 5.8, "percent_of_heat": 2.6}, {"branch": 1, "at": "q = (0, 0, 1/7)", "equivalent_wavevectors": 2, "frequency_cm-1": 20, "speed_km_per_s": 3.0, "lifetime_ps": 33, "percent_of_heat": 2.5}, {"branch": 2, "at": "q = (1/9, 0, −1/7)", "equivalent_wavevectors": 2, "frequency_cm-1": 26, "speed_km_per_s": 3.8, "lifetime_ps": 16, "percent_of_heat": 2.4}, {"branch": 1, "at": "q = (1/9, 0, 0)", "equivalent_wavevectors": 2, "frequency_cm-1": 26, "speed_km_per_s": 4.0, "lifetime_ps": 14, "percent_of_heat": 2.3}, {"branch": 5, "at": "q = (1/9, 1/3, 0)", "equivalent_wavevectors": 4, "frequency_cm-1": 67, "speed_km_per_s": 4.5, "lifetime_ps": 5.7, "percent_of_heat": 2.1}], "heat_capacity_weighted_anharmonic_linewidth_percent_of_frequency": 2.0, "cubic_forces_at_classical_thermal_displacements_percent_of_harmonic": 14, "four_phonon_percent_of_heat_carrying_phonons_scattering": 8, "tunnelling_percent_of_conductivity": 13}, "structure": {"cell": {"a": 4.52, "b": 12.578, "c": 7.092, "beta": 111.38}, "sites": [["Pr", "4e", 0.1636, 0.0653, 0.3017], ["H", "4e", 0.2096, 0.6542, -0.028], ["S", "4e", 0.4031, 0.1448, 0.8857], ["O", "4e", 0.198, 0.0688, 0.9482], ["O", "4e", 0.2254, 0.2438, 0.816], ["O", "4e", 0.2368, 0.586, 0.0402], ["O", "4e", 0.3055, 0.6653, 0.441], ["O", "4e", 0.4696, 0.0953, 0.7163]], "relaxed_in": "r²SCAN", "starting_structure": "a measured one from the Crystallography Open Database"}, "ground_state": {"method": "r²SCAN", "program": "our DFT code", "energy_above_hull_meV_per_atom": 0, "magnetic_order_without_4f_moments": "none"}, "notes_on_the_results": {"notes": ["The isotopes' scattering is by Tamura's formula, with each atom's density of modes from our own sum over 10,416 wavevectors, in place of phono3py's widths.", "The four-phonon rates are our own sum of the golden rule. Beside the quartic constants, their amplitude has the cubic ones in second order, which cancel much of the quartic term where stiff bonds swing.", "Resonances, which the three-phonon rates already count, are subtracted from the four-phonon ones, and a rate that then falls below zero is set to zero.", "The direction of the lowest principal value lies along b.", "The conductivity along b may not be converged, since the mesh of phonons has no more wavevectors along b than the coarser one that checks it.", "The conductivity would be 9% higher without four-phonon scattering, and unchanged in the relaxation-time approximation.", "Our own correction for the longest sound waves, which phono3py's mesh samples poorly, gives 15% of the conductivity.", "The grains' walls are taken to scatter every phonon. The conductivity in grains includes 0.30 W/(m K) of tunnelling, which was calculated again with the walls' scattering added to the modes' widths. The values by axis within one grain include tunnelling.", "Tunnelling isn't calculated again for the mean values without four-phonon scattering and with one isotope of each element, but is held at 0.30 W/(m K).", "By the fitted force constants, the lowest optical mode at Γ is 35 cm⁻¹, moving the atoms mostly along c, with 59% of its kinetic energy on Pr, 29% on O and 12% on S; and the lowest mode of the waves that double the cell, at q = (0, 1/2, 0), is 23 cm⁻¹, moving the atoms mostly along c, with 57% of its kinetic energy on Pr, 30% on O and 12% on S. Under 40 cm⁻¹ the fit can be off by tens of cm⁻¹, and can hide a weak instability. A mode can be low because its atoms are heavy, so these shares needn't show which atom is held most loosely.", "A separate calculation of its harmonic spectrum, by frozen waves, found no imaginary mode at its own wavevectors."]}, "run_times": {"this_property": ["Drawing of randomly displaced supercells: 4 s on 4 vCPUs (Intel Xeon).", "Our DFT code, r²SCAN single point, 72 runs: from 6 s (96 atoms, 4 k-points) to 35 s (160 atoms, 6 k-points) on 16 vCPUs, summing to 17 min.", "Our DFT code, r²SCAN single point, 2 runs (96 atoms, 2 k-points): 19 s each on 4 vCPUs (Intel Xeon).", "Our DFT code, r²SCAN DFPT permittivity and Born charges with their ground state (32 atoms, 24 k-points): 2.1 min on 16 vCPUs (AMD EPYC).", "phono3py and our own script, phonon Boltzmann transport with three-phonon scattering and randomly sampled four-phonon processes, after a fit of force constants to given forces (32 atoms, 189 three-phonon q-points): 61 min on 16 vCPUs (AMD EPYC).", "Together these used 21 vCPU-hours."]}}